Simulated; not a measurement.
{"formula": "CrTiMoO6", "space_group": "P4_2nm", "property": "electric field gradients and quadrupole couplings", "method": {"name": "r²SCAN+U (U = 1 eV on Cr, 1.4 eV on Ti and 2.7 eV on Mo)", "program": "dft", "known_error": "In our tests on 74 crystals, none a known magnet or with a U, 83 quadrupole couplings lay typically 10% from the measured ones, but small ones can be far off, and in four salts with nearly degenerate d orbitals Fe's Mössbauer splittings were mostly 1.6 to 3 times too large."}, "notes": ["The gradients are for atoms at rest. Vzz is the tensor's principal value of largest size. A coupling is the size of eQVzz/h, for the isotope's tabulated quadrupole moment Q (Stone, IAEA, INDC(NDS)-0833, 2021). A site's number counts its element's sites in the structure's order.", "The gradients are those of the magnetic state, whose order, uneven filling of the orbitals or slight distortion can give a site a gradient or an asymmetry that the structure's symmetry forbids. Where it makes a site's atoms differ, the largest is given. An NQR line leaves out the hyperfine field of that order, which would split it.", "The remaining notes are on the crystal's structure and ground state.", "The gap in r²SCAN+U may be too narrow, but a U on Mo or W can also open a gap in a crystal that is really a metal.", "r²SCAN+U can choose the wrong magnetic order, or give one to a crystal that really has none."], "caution": "Some of these results are doubtful; see the notes after them.", "structure": {"cell": {"a": 4.568, "c": 9.087}, "sites": [["Cr", "2a", 0, 0, 0], ["Ti", "2a", 0, 0, 0.3379], ["Mo", "2a", 0, 0, 0.667], ["O", "4c", 0.1961, 0.1961, 0.4954], ["O", "4c", 0.1963, 0.1963, 0.8331], ["O", "4c", 0.2014, 0.2014, 0.1662]], "relaxed_in": "r²SCAN+U (U = 1 eV on Cr, 1.4 eV on Ti and 2.7 eV on Mo)", "starting_structure": "a calculated one from the Alexandria database"}, "values": {"sites": {"Cr": {"Vzz_1e21_V_per_m2": 1.45, "asymmetry": 0.88, "isotope": "53Cr", "quadrupole_coupling_size_MHz": 5.25, "highest_NQR_line_MHz": 2.94}, "Ti": {"Vzz_1e21_V_per_m2": 2.44, "asymmetry": 0.42, "Vzz_axis": "at right angles to c", "isotope": "49Ti", "quadrupole_coupling_size_MHz": 14.6, "highest_NQR_line_MHz": 3.07}, "Mo": {"Vzz_1e21_V_per_m2": 7.13, "asymmetry": 0.68, "isotope": "95Mo", "quadrupole_coupling_size_MHz": 3.79, "highest_NQR_line_MHz": 1.06}, "O1": {"Vzz_1e21_V_per_m2": 3.25, "asymmetry": 0.94, "isotope": "17O", "quadrupole_coupling_size_MHz": 2.01, "highest_NQR_line_MHz": 0.537}, "O2": {"Vzz_1e21_V_per_m2": -3.12, "asymmetry": 0.06, "isotope": "17O", "quadrupole_coupling_size_MHz": 1.93, "highest_NQR_line_MHz": 0.579}, "O3": {"Vzz_1e21_V_per_m2": -2.92, "asymmetry": 0.8, "isotope": "17O", "quadrupole_coupling_size_MHz": 1.81, "highest_NQR_line_MHz": 0.495}}}, "ground_state": {"method": "r²SCAN+U", "program": "dft", "energy_above_hull_meV_per_atom": 10, "magnetic_order": "ferromagnetic"}, "notes_on_the_results": {"notes": ["Where the asymmetry is near 1, Vzz's sign and axis say little.", "The remaining notes are on the crystal's structure and ground state.", "The electrons with a U may settle in several states, and this is the lowest that a search found in this cell."]}, "run_times": {"this_property": ["r²SCAN+U single point with electric field gradients (18 atoms, 196 k-points, spin-polarised): 53 s on 4 vCPUs (AMD EPYC)."]}}